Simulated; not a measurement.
{"what": "The passage of one Mn atom through monolayer h-BN with a four-atom hole (one N and its three neighbours) whose 6 rim atoms each carry one H.", "series": ["Metals through monolayer h-BN with a four-atom hole (one N and its three neighbours) whose 6 rim atoms each carry one H (the metal changes)", "Mn through openings in monolayer h-BN (the opening changes)"], "method": "Plane-wave PAW DFT in our DFT code, with a smooth cutoff about 510 eV, Gaussian smearing of 0.01 eV, a dipole correction and a search for lower electronic states at each minimum and top. Structures, and every value that names no other method, are from r²SCAN+rVV10 on Γ alone, at its own lattice constant. The values of HSE06+rVV10, rev-vdW-DF2, RPBE are single points at those structures, and not their own minima or saddles. HSE06's rVV10 has our DFT code's own fitted damping. RPBE has no dispersion. The periodic cell is neutral, with one guest, and the sheet free-standing, with no substrate, metal film or field. Energies are static, with no zero-point or thermal terms, and with collinear spin and no spin–orbit coupling.", "search": "The learned potential PET-MAD-S 1.6 proposed the structures: it dropped the atom on up to ten spots of each face (or of one, where they're alike) and put it at 16 random places in the sheet, all within 3.1 Å of the defect's middle, and relaxed 4 ways through, of which 1 had its minima relaxed in DFT. The minima and tops given here were then relaxed in r²SCAN+rVV10, with every atom free and the cell fixed, the tops by a climbing elastic band. The atom was also dropped into the widest channel in r²SCAN+rVV10 itself. The path is the lowest over all those hops, which may be joined through copies by symmetry. Hops that looked far lower than the highest weren't climbed. No path was tried on which the atom stays behind in place of one of the sheet's, so a lower route may exist.", "lab_check": "The barriers are unchecked, as we found no measured one for a metal's passage through a known opening. Against related measurements, mostly on supported sheets or bulk crystals, r²SCAN+rVV10 missed two of our marks. Taking a top under the free atom's energy plus 0.3 eV as passable, it gave 4 of 5 reported outcomes (3 of them inferred with DFT's help), but not the only one that was blocked, Au at bilayer silica. For K on graphene it gave a binding 46% (0.46 eV) stronger, and a height just over 7% lower, than those on graphite, against marks of 25% and 7%. It met our marks on 6 bond lengths in graphene's holes (1.2% off on average; 4 are EXAFS fits of N-doped carbon powders) and on adatoms' sites and magnetism (5 of 6 right, but not Co's site).", "known_errors": "The search can miss a lower path or minimum. A second one, with other random starts and twice the effort, moved 5 of 58 random cases' barriers by over 0.1 eV: one down by 0.4 eV (53%), and four up by 8 to 14%. Another learned potential led DFT to a barrier over 0.1 eV lower in 2 of 27 (by 4 to 5%), and to such a deeper minimum in 1 of 28 (by 7% of its binding). Cells about twice as large moved 10 barriers by 0.05 eV on average (1.5% of their mean, but 45% of the smallest), and their binding energies by up to 7%, though the cases that depend most on the k-mesh weren't among them. In 4 cases VASP, on the same structures, differed by up to 0.02 eV in the barrier (at most 8%) and up to 0.13 eV in the binding energy (29% of that one).", "definitions": "A minimum counts if the guest has pulled none of the sheet's atoms from its place and lies within 3.9 Å of the defect's axis, or else only where no other was found. A landing is the lowest such one that an atom dropped from that side relaxed into, which can lie within the sheet, or at which the proposed paths stopped at over 0.5 Å from the middle on that side, if the way from there has the same top. A barrier is the path's top over that landing, so it leaves out the energy to get away again afterwards. The binding energy is the free atom's and the empty sheet's, less that of the deepest minimum that counts, which needn't lie on the path. A height is over the sheet's middle plane, as that lies about the atom. The solid metal is Mn started in its antiferromagnetic γ form, which in r²SCAN+rVV10 slides to bcc.", "empty_sheet": {"cell": "B33N35H6", "unstrained_lattice_constant_A": 2.499, "faces_are_alike": true, "widest_straight_channel_radius_to_the_nuclei_A": 1.78, "buckling_A": 1.79, "cell_moment_muB": {"r²SCAN+rVV10": 0.0, "HSE06+rVV10": 0.0, "rev-vdW-DF2": 0.0, "RPBE": 0.0}, "highest_filled_and_lowest_empty_level_from_the_upper_vacuum_eV": {"r²SCAN+rVV10": [-5.99, -0.99], "HSE06+rVV10": [-6.55, -1.15]}, "about": "This is the lowest form that was found from starts near the plain cut. One whose atoms have hopped to other sites could be lower.", "largest_move_as_the_opening_relaxed_A": 1.51}, "free_atom_moment_muB": {"r²SCAN+rVV10": 5.0, "HSE06+rVV10": 5.0, "rev-vdW-DF2": 5.0, "RPBE": 5.0}, "energies": {"barrier_from_above_eV": {"r²SCAN+rVV10": 1.11, "HSE06+rVV10": 1.56, "rev-vdW-DF2": 1.06, "RPBE": 1.31}, "binding_energy_eV": {"r²SCAN+rVV10": 0.23, "HSE06+rVV10": 0.23, "rev-vdW-DF2": 0.22, "RPBE": -0.07}, "top_over_the_free_atom_eV": {"r²SCAN+rVV10": 0.87, "HSE06+rVV10": 1.33, "rev-vdW-DF2": 0.84, "RPBE": 1.38}, "deepest_minimum_over_the_solid_metal_eV": {"r²SCAN+rVV10": 3.22}, "top_over_the_solid_metal_eV": {"r²SCAN+rVV10": 4.33}, "deepest_minimum_over_an_adatom_on_the_perfect_sheet_eV": {"r²SCAN+rVV10": -0.07, "HSE06+rVV10": -0.05, "rev-vdW-DF2": -0.06, "RPBE": -0.01}, "top_over_an_adatom_on_the_perfect_sheet_eV": {"r²SCAN+rVV10": 1.04, "HSE06+rVV10": 1.51, "rev-vdW-DF2": 1.0, "RPBE": 1.3}}, "agreement": {"barrier_from_above": "The 4 functionals span 0.50 eV (45% of r²SCAN+rVV10's value), and agree on the sign.", "binding_energy": "The 4 functionals span 0.30 eV (130% of r²SCAN+rVV10's value), and differ in sign.", "top_over_the_free_atom": "The 4 functionals span 0.54 eV (62% of r²SCAN+rVV10's value), and agree on the sign."}, "rates": {"about": "log₁₀ of the passages a second of an atom at the upper landing, by Arrhenius's law with an assumed, and not calculated, attempt frequency of 10¹³ per second. It leaves out getting away on the far side, and the atom's leaving by easier ways.", "at_100_C": {"r²SCAN+rVV10": -2.0, "HSE06+rVV10": -8.1, "rev-vdW-DF2": -1.3, "RPBE": -4.7, "spread_in_decades": 6.8}, "at_400_C": {"r²SCAN+rVV10": 4.7, "HSE06+rVV10": 1.3, "rev-vdW-DF2": 5.1, "RPBE": 3.2, "spread_in_decades": 3.7}}, "landing_from_above": {"height_A": 3.2, "nearest_neighbours_A": {"H": [3.32], "B": [3.35]}, "guest_hirshfeld_moment_muB": 5.02, "guest_bader_charge_e": 0.08, "largest_move_of_a_sheet_atom_A": 0.03, "cell_moment_muB": {"r²SCAN+rVV10": 5.0, "HSE06+rVV10": 5.0, "rev-vdW-DF2": 5.0, "RPBE": 5.0}, "highest_filled_and_lowest_empty_level_from_the_upper_vacuum_eV": {"r²SCAN+rVV10": [-4.6, -2.87], "HSE06+rVV10": [-4.8, -1.75]}}, "top_of_the_path": {"height_A": 0.0, "nearest_neighbours_A": {"H": [2.14, 2.14], "N": [2.15, 2.15]}, "guest_hirshfeld_moment_muB": 4.49, "guest_bader_charge_e": 0.28, "largest_move_of_a_sheet_atom_A": 0.83, "cell_moment_muB": {"r²SCAN+rVV10": 5.0, "HSE06+rVV10": 5.0, "rev-vdW-DF2": 5.0, "RPBE": 5.0}, "highest_filled_and_lowest_empty_level_from_the_upper_vacuum_eV": {"r²SCAN+rVV10": [-3.14, -1.46], "HSE06+rVV10": [-3.35, -1.25]}, "energy_of_bending_the_sheet_alone_eV": 0.83}, "path": {"about": "From above to below, in r²SCAN+rVV10. Energies count from the landing from above, and the images' include the smearing's entropy.", "steps": [{"minimum_eV": 0.0, "height_A": 3.2, "nearest_neighbours_A": {"H": [3.32], "B": [3.35]}}, {"hop": "climbed", "top_eV": 1.11, "images_height_A": [3.2, 2.53, 1.91, 1.18, 0.0, -1.12, -1.95, -2.69, -3.2], "images_eV": [0.0, 0.11, 0.59, 0.85, 1.11, 0.87, 0.56, 0.07, 0.0], "images_cell_moment_muB": [5.0, 5.0, 5.0, 5.0, 5.0, 5.0, 5.0, 5.0, 5.0]}, {"minimum_eV": 0.0, "height_A": -3.2, "nearest_neighbours_A": {"H": [3.32], "B": [3.35]}}], "crosses_this_far_from_the_axis_A": 0.8}, "structures": {"about": "Cartesian positions in Å, from r²SCAN+rVV10, of the guest and of 24 of the sheet's atoms about its way.", "cell": [[14.996, 0.0, 0.0], [-7.498, 12.987, 0.0], [0.0, 0.0, 14.0]], "empty": ["B -2.49 2.89 -0.25", "N -1.26 2.27 -0.64", "B 1.25 -3.62 0.19", "N 1.32 -2.20 0.01", "N 2.57 -0.04 -0.01", "B 0.00 2.96 -0.64", "N 1.26 2.33 -0.90", "N 0.00 4.36 -0.31", "B 2.54 -1.47 0.00", "B 3.76 0.72 -0.18", "B 2.51 2.92 -0.52", "N -3.78 -2.18 0.30", "B -3.75 0.71 0.24", "N -2.59 -0.04 0.63", "N -3.72 2.15 -0.01", "B -1.27 -3.64 0.52", "B -2.57 -1.48 0.64", "N -1.39 -2.25 0.89", "H -0.58 -1.79 1.28", "H -1.76 0.47 0.88", "H -1.28 1.29 -0.89", "H 1.27 1.40 -1.28", "H 1.71 0.46 0.17", "H 0.46 -1.71 -0.17"], "landing_from_above": ["Mn 0.34 2.38 2.61", "B -2.50 2.89 -0.26", "N -1.26 2.27 -0.67", "B 1.25 -3.62 0.19", "N 1.32 -2.20 0.02", "N 2.56 -0.04 -0.02", "B 0.00 2.96 -0.67", "N 1.26 2.33 -0.92", "N 0.00 4.36 -0.32", "B 2.54 -1.47 0.00", "B 3.76 0.72 -0.19", "B 2.51 2.92 -0.52", "N -3.78 -2.18 0.31", "B -3.75 0.71 0.24", "N -2.59 -0.04 0.63", "N -3.72 2.15 -0.01", "B -1.27 -3.64 0.53", "B -2.57 -1.48 0.64", "N -1.39 -2.25 0.91", "H -0.58 -1.79 1.30", "H -1.76 0.46 0.90", "H -1.28 1.29 -0.90", "H 1.27 1.39 -1.28", "H 1.71 0.45 0.19", "H 0.46 -1.71 -0.15"], "top_of_the_path": ["Mn -0.73 0.42 0.00", "B -2.50 2.91 -0.30", "N -1.29 2.31 -0.88", "B 1.27 -3.62 0.31", "N 1.34 -2.21 0.13", "N 2.59 -0.06 -0.13", "B 0.01 3.01 -0.83", "N 1.27 2.39 -1.13", "N 0.01 4.37 -0.37", "B 2.56 -1.48 0.00", "B 3.77 0.71 -0.31", "B 2.53 2.94 -0.67", "N -3.77 -2.19 0.37", "B -3.77 0.71 0.30", "N -2.64 -0.04 0.88", "N -3.70 2.13 0.00", "B -1.28 -3.66 0.67", "B -2.60 -1.52 0.83", "N -1.43 -2.29 1.13", "H -0.62 -1.81 1.48", "H -2.12 0.43 1.63", "H -1.43 1.62 -1.63", "H 1.26 1.44 -1.48", "H 1.69 0.40 0.02", "H 0.50 -1.66 -0.02"]}, "run_times": ["relaxation with r²SCAN+rVV10 in our DFT code (2 atoms): 4 s on 8 vCPUs (AMD EPYC).", "starting structures, relaxed by the learned potential PET-MAD-S 1.6 (74 atoms): 88 s on 4 vCPUs (AMD EPYC).", "r²SCAN+rVV10 relaxations in our DFT code, with searches for lower electronic states, 17 runs (74 to 75 atoms): 30 to 1,074 s each on 16 vCPUs (AMD EPYC, AMD EPYC 9755, Intel Xeon).", "a search for resting places and paths, by the learned potential PET-MAD-S 1.6 (75 atoms): 577 s on 8 vCPUs (AMD EPYC).", "r²SCAN+rVV10 climbing elastic band in our DFT code, with a search for lower electronic states at its top (75 atoms): 671 s on 16 vCPUs (AMD EPYC).", "single points in our DFT code, with searches for lower electronic states, by r²SCAN+rVV10, rev-vdW-DF2, RPBE, 4 runs (1 to 75 atoms): 43 to 169 s each on 16 vCPUs (AMD EPYC, Intel Xeon).", "HSE06+rVV10 single point in our DFT code, started from r²SCAN+rVV10's, with searches for lower electronic states, 2 runs (75 atoms): 314 to 923 s each on 16 vCPUs (Intel Xeon).", "single points in our DFT code, with searches for lower electronic states, by r²SCAN+rVV10 (74 atoms): 44 s on 16 vCPUs (Intel Xeon).", "HSE06+rVV10 single point in our DFT code, started from r²SCAN+rVV10's, with searches for lower electronic states, 2 runs (1 to 74 atoms): 12 to 24 s each on one H200.", "r²SCAN+rVV10 relaxation of the solid metal in our DFT code (2 atoms): 24 s on 8 vCPUs (AMD EPYC)."]}